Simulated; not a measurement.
{"formula": "AmO2", "space_group": "Fm-3m", "property": "magnetic ground state among collinear orders", "method": {"name": "r²SCAN", "program": "dft", "known_error": "On compounds of Ce, Yb and the actinides in our tests, it told rightly whether a magnet has a net moment or is an antiferromagnet in 29 of 41, and gave moments to 30 of 43 that have no magnetic order."}, "notes": ["The moments are spins alone, and a site's is that within a sphere whose radius is about 0.4 of its atom's shortest bond.", "The values with spin–orbit coupling rest on a further run, with no atom moved and the spins started along c. All the others leave it out.", "The polarisation is averaged over about 0.1 eV.", "Nearly all the compounds of Am from which the hull is built are copies of like elements' compounds, so a missing competing phase is likelier than usual.", "A partly filled 5f shell has several states in r²SCAN, and a calculation can end in one that is up to 0.1 eV per atom above the lowest, with another gap and another ranking of the magnetic orders. In our tests against measurement, r²SCAN bound trivalent americium too weakly, by about 0.8 eV for each Am atom, and tetravalent by 0.4. So it can make americium divalent where it really isn't.", "The moments on americium are the spins alone, without the orbital moment, which opposes the spin and is usually as large or larger. The real moments on americium, and their order, may be quite different, or they may vanish.", "The fillings of the 5f orbitals in these states weren't compared, so some of the difference between them may not be a coupling of the spins.", "r²SCAN can give a metal moments that are too large, or that the real one lacks, and can choose the wrong order."], "caution": "Some of these results are doubtful; see the notes after them.", "values": {"magnetic_order": "ferromagnetic", "kind_of_order_is_decided_in_this_method": true, "net_moment_μB_per_formula_unit": 5.0, "magnetisation_T": 1.5, "site_moments_μB": {"Am": 4.87, "O": -0.18}, "spin_polarisation_at_fermi_level_percent": 100, "whole_band_gap_of_the_insulating_spin_eV": 4.11, "with_spin_orbit": {"sizes_of_spin_moments_μB": {"Am": 4.65, "O": 0.14}, "net_spin_moment_μB_per_formula_unit": 4.84}, "without_it_on_the_same_k_points": {"sizes_of_spin_moments_μB": {"Am": 4.87, "O": 0.18}, "net_spin_moment_μB_per_formula_unit": 5.0}, "list_of_orders": [{"order": "parallel spins", "energy_meV_per_magnetic_atom": 0}, {"order": "spins opposed in 1/4 of the Am–Am pairs at 3.81 Å and half at 5.38 Å", "energy_meV_per_magnetic_atom": 65}, {"order": "spins opposed in 1/3 of the Am–Am pairs at 3.81 Å and 1/3 at 5.38 Å", "energy_meV_per_magnetic_atom": 97}, {"order": "spins opposed in half of the Am–Am pairs at 3.81 Å and all at 5.38 Å", "energy_meV_per_magnetic_atom": 130}]}, "structure": {"cell": {"a": 5.382}, "sites": [["Am", "4a", 0, 0, 0], ["O", "8c", 0.25, 0.25, 0.25]], "relaxed_in": "r²SCAN", "starting_structure": "a measured one from the Crystallography Open Database"}, "ground_state": {"method": "r²SCAN", "program": "dft", "energy_above_hull_meV_per_atom": 0}, "notes_on_the_results": {"notes": ["By their coarse meshes of k-points, the list's energies can be several meV off.", "This is the lowest state found from 14 collinear starts. The list's distances and energies, per Am, are from rougher runs with fewer k-points, on the structure relaxed from parallel spins. With the two compared states relaxed and with the full k-points, the best other state of short period lies 87 meV per Am higher. An order that turns over less often, as with two layers up and two down, lies closer to parallel spins, at +59 meV per Am with the full k-points, but isn't counted as the best other state. The list leaves out further states, from +132 up.", "It is a half-metal, with its gap in the minority spin. r²SCAN puts the filled 5f levels of americium too high and the empty ones too low, which can close a gap, and then makes its magnetic order and spin polarisation unreliable. Such salts are usually insulators, so the real crystal may well have a gap.", "Spin–orbit coupling takes the ground state's density of states at the Fermi level from 0.70 to 0.87 per eV per atom. So large a change may come from a sharp peak, and is then unreliable."]}}